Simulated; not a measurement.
{"formula": "BaP10", "space_group": "Cmc2_1", "property": "point defect", "of": {"defect": "Si on P's site", "site": ["P", "4a", 0, 0.4087, 0.2234]}, "method": {"name": "HSE06 supercell at one k-point, with the atoms held where r²SCAN left them after a search in PBEsol, and corrected for its size", "program": "VASP 6.6.1, with our DFT code for the band gap and the permittivities, and pydefect 0.10.1 for the correction", "known_error": "Only two deep acceptors' levels were checked, which were 0.06 and 0.13 eV deeper than measured."}, "notes": ["Only the nearest neighbours are listed, so longer bonds may be left out.", "The remaining notes are on the crystal's structure and ground state.", "The gap in r²SCAN is typically 20 to 30% too narrow, by our tests."], "caution": "Some of these results are doubtful; see the notes after them.", "structure": {"cell": {"a": 6.485, "b": 12.864, "c": 12.119}, "sites": [["Ba", "4a", 0, 0.1868, 0], ["P", "4a", 0, 0.0682, 0.4482], ["P", "4a", 0, 0.0907, 0.726], ["P", "4a", 0, 0.1879, 0.5779], ["P", "4a", 0, 0.3901, 0.4005], ["P", "4a", 0, 0.4087, 0.2234], ["P", "4a", 0, 0.4471, 0.9404], ["P", "8b", 0.2453, 0.3746, 0.8409], ["P", "8b", 0.2496, 0.0228, 0.1906]], "relaxed_in": "r²SCAN", "starting_structure": "a calculated one from the Materials Project"}, "values": {"host_band_gap_eV": 1.95, "stable_charges": [1, 0, -1], "transition_levels": [{"charges": "+1/0", "above_valence_band_eV": 0.75, "below_conduction_band_eV": 1.2}, {"charges": "0/-1", "above_valence_band_eV": 0.9, "below_conduction_band_eV": 1.05}]}, "ground_state": {"method": "r²SCAN", "program": "our DFT code", "energy_above_hull_meV_per_atom": 0, "magnetic_order": "none"}, "notes_on_the_results": {"notes": ["Charges from +3 to −1 were calculated, in a supercell of 66 atoms whose images lie 11.7 Å apart. There, at one mean-value k-point, away from Γ, VASP relaxed 21 defect structures with PBEsol, and then, with r²SCAN, the best at each charge that the defect held. A relaxation stops, often at its first step in the second functional, once it is predicted to gain under 4 meV more in the first or 8 meV in the second, and that gain is counted. One that runs out of steps may have up to 50 meV left. The size correction (after Kumagai and Oba) uses a static permittivity of 10.1 to 14.3 by axis. Of three sites it is on the one that is lowest at a charge of −1, by 0.15 and 0.62 eV in PBEsol. Its other charges were started only there, and on another site its levels may differ. Of the eight sites that P has, only three were calculated.", "VASP then ran HSE06 on four of the defect's structures and on the perfect cell, with the atoms held. Those are the states that were stable in r²SCAN or might become so, and the hybrid hasn't tested any other charge. The valence-band top is the perfect cell's highest level, moved by r²SCAN's step from its k-point to the true top, and the gap of 1.9 eV is HSE06's by our DFT code.", "As the Fermi level rises through the gap, the defect's charge goes from +1 to 0, then −1. (+1/0) lies 0.75 eV above the valence-band top and 1.20 eV below the conduction-band bottom. (0/−1) lies 0.90 eV above the valence-band top and 1.05 eV below the conduction-band bottom.", "Counting from the valence-band top, the study from r²SCAN's energies, in the same gap, has (+1/0) at 0.70 eV; (0/−1) at 0.94 eV.", "At a charge of −1, it has 3 P at 2.26 to 2.32 Å, where P had 3 P at 2.16 to 2.22 Å. At a charge of 0, with one unpaired electron and 43% of the atoms' spin on one Si, it has 3 P at 2.25 to 2.29 Å, where P had 3 P at 2.16 to 2.22 Å, and lies 0.3 Å off the site. At a charge of +1, it has 4 P at 2.26 to 2.64 Å, where P had 3 P at 2.16 to 2.22 Å, and lies 0.9 Å off the site, and one P atom has moved 0.9 Å towards the defect's site.", "The charge 0 is stable by only 0.08 eV, which is within this method's error, so it may not be stable at all."]}, "run_times": {"this_property": ["Our DFT code, r²SCAN single point (22 atoms, 24 k-points): 17 s on 4 vCPUs (Intel Xeon 6975P-C).", "Our DFT code, HSE06 single point with band energies (22 atoms, 75 k-points, bands at 5 k-points): 7.6 min on 32 vCPUs (Intel Xeon).", "Our DFT code, r²SCAN single point with band energies (22 atoms, 75 k-points, bands at 4 k-points): 14 s on 4 vCPUs (AMD EPYC 9R45).", "Our DFT code, r²SCAN DFPT Γ-point phonons, permittivity and Born charges with their ground state (22 atoms, 48 k-points, further k-points of its own for the field's response): 2.4 min on 16 vCPUs (AMD EPYC).", "pydefect, finite-size charge corrections, 25 runs: 2 to 3 s each on 4 vCPUs, summing to 57 s.", "Its runs, timed or not, include those on the perfect crystal, and the semilocal search for the defect's structures."]}}